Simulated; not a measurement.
{"formula": "TiCoAs", "space_group": "F-43m", "property": "surface energy and band edges", "of": {"face": "(1 1 1)", "terminations": ["As, with Co at 0.80 Å beneath it as cut", "Ti, with Co at 0.80 Å beneath it as cut"]}, "method": {"name": "r²SCAN on a slab, with HSE06 for the band edges that are marked so", "program": "dft", "known_error": "In our tests on ten faces, ionisation energies were on average 0.4 eV off in HSE06 and 0.8 in r²SCAN, and up to 1.1 and 1.7 too low (MgO), and seven faces' affinities 0.3 and 0.4 eV off on average, and up to 0.9 and 1.2; the surface energy is untested."}, "notes": ["The slab has no spin, so any moment that Co would take up at the face is left out.", "The band edges given are the crystal's own.", "The surface stress is rough: in our test on one face of a metal, it went from 0.8 to 1.9 N/m with the mesh and the thickness.", "The cut breaks 22.4 Ti–As (2.78 Å), 7.5 Co–As (2.41 Å) and 7.5 Ti–Co (2.41 Å) bonds per nm², for the two new faces together.", "The slab's two sides differ, so its energy and stress are their means, and any pair of numbers is in the order of the terminations.", "The slab is bare and stoichiometric. A learned potential (PET-OMat) chose its cut and starting positions, from which r²SCAN relaxed it, with its middle held. A reconstruction may have been missed.", "The remaining notes are on the crystal's structure and ground state.", "The gap in r²SCAN is typically 20 to 30% too narrow, by our tests."], "caution": "Some of these results are doubtful; see the notes after them.", "structure": {"cell": {"a": 5.566}, "sites": [["Ti", "4a", 0, 0, 0], ["Co", "4c", 0.25, 0.25, 0.25], ["As", "4b", 0.5, 0.5, 0.5]], "relaxed_in": "r²SCAN", "starting_structure": "a calculated one from the Open Quantum Materials Database", "slab": {"atoms": 21, "thickness_A": 22.5, "surface_cell": {"a": 3.94, "b": 3.94, "gamma": 120.0}}}, "values": {"mean_surface_energy_J_per_m2": 2.15, "ionisation_energy_eV": [5.57, 4.13], "electron_affinity_eV": [4.1, 2.67], "ionisation_energy_hse06_eV": [5.69, 4.49], "electron_affinity_hse06_eV": [3.93, 2.74], "work_function_eV": [5.03, 3.59], "mean_tensile_surface_stress_averaged_over_directions_N_per_m": 0.9, "outer_atoms_move_out_from_slab_middle_A": [{"As": -0.19}, {"Ti": -0.07}]}, "ground_state": {"method": "r²SCAN", "program": "dft", "energy_above_hull_meV_per_atom": 0, "magnetic_order": "none"}, "notes_on_the_results": {"notes": ["The slab has no gap, because its faces have states of their own or charge passes between them. Moments or a larger reconstruction could open a gap and lower the energy.", "HSE06 was run on a mesh that is coarse for a slab with no gap, so its band edges are less sure."]}, "run_times": {"this_property": ["The learned potential PET-OMat, first guess at the structure, which DFT may not use (3 atoms): 9 s on 4 vCPUs (AMD EPYC).", "The learned potential PET-OMat, screening and relaxations of candidate slabs, 3 runs (at most 128 atoms): from 28 s (1 face) to 62 s (7 faces) on 16 vCPUs, summing to 2.0 min.", "r²SCAN single point, 14 runs: from 5 s (3 atoms, 288 k-points) to 67 s (24 atoms, 48 k-points, cell with vacuum) on 4 vCPUs (Intel Xeon), summing to 7.8 min.", "r²SCAN single point, 6 runs (cell with vacuum): from 28 s (21 atoms, 196 k-points) to 1.8 min (48 atoms, 100 k-points) on 16 vCPUs (Intel Xeon), summing to 5.6 min.", "r²SCAN relaxation in a fixed cell (15 atoms, 25 k-points, cell with vacuum, 4 steps): 19 s on 4 vCPUs (Intel Xeon).", "r²SCAN relaxation in a fixed cell, 7 runs (cell with vacuum): from 19 s (15 atoms, 100 k-points, 3 steps) to 76 s (48 atoms, 49 k-points, 3 steps) on 16 vCPUs (Intel Xeon), summing to 3.8 min.", "HSE06 single point with band energies (3 atoms, 7×7×7 k-mesh, bands at 6 k-points): 6 s on 16 vCPUs (Intel Xeon).", "r²SCAN single point with band energies, 2 runs (3 atoms, bands at 1 k-point): 3 s (7×7×7 k-mesh) and 3 s (6×6×6 k-mesh) on 4 vCPUs (Intel Xeon).", "r²SCAN single point with band energies, 2 runs (cell with vacuum): 2.0 min (33 atoms, 48 k-points, bands at 33 k-points) and 2.7 min (48 atoms, 100 k-points, bands at 17 k-points) on 16 vCPUs (Intel Xeon).", "HSE06 single point, 3 runs (cell with vacuum): from 48 s (24 atoms, 15 k-points) to 4.4 min (36 atoms, 16 k-points) on 16 vCPUs, summing to 6.5 min.", "Together these used 6.6 vCPU-hours.", "These runs were for 4 cuts of its faces together."]}}